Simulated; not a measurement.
{"formula": "Ca3Y3Ni4", "space_group": "Amm2", "property": "optical response and colour of a metal", "method": {"name": "r²SCAN", "program": "dft", "known_error": "In our tests on 21 metals, its reflectance near 633 nm missed the measured one by 4 percentage points in the median, but by 19 to 28 in copper, TiN and AuAl₂, and in an earlier test by 38 in VN."}, "notes": ["The spectrum is that of independent particles, without local fields or spin–orbit coupling. The free electrons' damping isn't calculated, but taken as 0.1 eV. The transitions between bands are smeared by 0.1 eV, and their lifetimes, which would smooth peaks and dips, are left out.", "A reflectance is a flat surface's at normal incidence, and the colour is that of its mirror reflection in daylight. They and ε are means over polarisations. The film is free-standing and has that mean ε, and the sunlight is AM1.5G. The sphere is far smaller than the wavelength, and a value for a range is a mean over photon energy.", "The lowest plasmon is taken as the first energy at which ε₁ rises through zero with an ε₂ under 2, or under 5 if that zero is sharp. The strongest peak of energy loss can lie far higher. Over 8 eV ε₁ often grazes zero, so the plasmon can be many eV wide, and another zero could have counted. Its energy hasn't been tested against measurement."], "values": {"unscreened_plasma_energy_of_free_electrons_eV": 2.3, "least_unscreened_plasma_energy_over_polarisations_eV": 2.1, "polarisation_of_plasmon_and_onset": "along a", "lowest_plasmon_eV": 8.14, "interband_onset_eV": null, "reflectance_percent": {"450 nm": 57, "550 nm": 55, "633 nm": 56, "650 nm": 57}, "permittivity_at_633_nm": {"ε1": -4.2, "ε2": 16}, "interband_ε2": {"0.5 eV": 66, "0.75 eV": 48, "1 eV": 40, "1.25 eV": 30, "1.5 eV": 25, "2 eV": 16, "3 eV": 10, "5 eV": 3.0}, "plasmonic_quality_−ε1/ε2_at_633_nm": 0.26, "colour_CIELAB": {"L*": 79, "a*": 1, "b*": -1, "C*": 1}, "sunlight_absorbed_by_an_opaque_piece_percent": 39, "daylight_through_a_10_nm_film_percent": 28, "width_of_hyperbolic_range_eV": 0.0, "absorption_of_a_small_sphere_in_water_um2_per_um3": {"400 to 700 nm": 19, "700 to 1350 nm": 5.3}, "mean_interband_ε2_from_800_to_2500_nm": 39}, "structure": {"cell": {"a": 3.996, "b": 10.468, "c": 10.938}, "sites": [["Ca", "2a", 0, 0, 0], ["Ca", "4e", 0.5, 0.2462, 0.0886], ["Y", "2a", 0, 0, 0.6735], ["Y", "4d", 0, 0.1663, 0.3396], ["Ni", "2b", 0.5, 0, 0.2409], ["Ni", "2b", 0.5, 0, 0.4592], ["Ni", "4e", 0.5, 0.1157, 0.8267]], "relaxed_in": "r²SCAN", "starting_structure": "a guess, made by putting other elements into a known structure and scaling its cell"}, "ground_state": {"method": "r²SCAN", "program": "dft", "energy_above_hull_meV_per_atom": 128, "magnetic_order": "none"}, "notes_on_the_results": {"notes": ["The free electrons' plasma energy is 2.30 eV (2.6 along a, 2.2 along b and 2.1 along c). The plasmon is given for light polarised along a, where the crystal conducts best. That polarisation's ε₁ first rises through zero at 1.09 eV, but with an ε₂ of 29 that is too damped to count as a plasmon. The lowest zero that is sharp, or has little loss, is the plasmon at 8.14 eV.", "For light polarised along a, the ε₂ of the transitions between bands is already over 1 at 0.3 eV, the lowest energy that is looked at, so no onset is given. A clear window, in which it stays under 1 just above the plasmon, is looked for only where the plasmon lies under 5 eV.", "At 633 nm, depending on the polarisation, it reflects 54% along a, 59% along b and 55% along c, a contrast of 6 points by the unrounded values.", "Between 0.5 and 5 eV, a small sphere of it in water absorbs with its most prominent peak at 4.48 eV, where its cross-section for each volume is 137 μm² per μm³ and ε is −2.8 + 3.2i for the polarisation that absorbs most. The sphere's plasmon needs ε₁ near −3.5 and a small ε₂.", "From 0.45 eV to 0.82 eV, ε₁ is negative for one polarisation and positive for another, and that is the widest of several such stretches. But to count as hyperbolic it has to be larger in size than ε₂ in both, and no such range is 0.05 eV wide. Within that stretch it comes nearest at 0.68 eV, where ε is −14 + 41i along a, 8.6 + 59i along b and 0.54 + 54i along c."]}, "run_times": {"this_property": ["r²SCAN single point with independent-particle optics (10 atoms, 252 k-points, 63-point k-mesh for the optics, 184 bands, k·p interpolation between the k-points): 2.8 min on 4 vCPUs (AMD EPYC)."]}}